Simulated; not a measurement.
{"formula": "PbS", "space_group": "Fm-3m", "property": "relaxed structure and formation energy", "method": {"name": "r²SCAN+rVV10", "program": "dft", "known_error": "On compounds with a large volume per atom in our tests, it missed measured formation enthalpies by 0.06 eV per atom and volumes by 1.7% on average. Its competing phases and elements may have used any of our builds. Put on one zero, their energies agreed within 0.13 meV per atom in nine of ten, but about one magnetic run in fifty ended in another state."}, "notes": ["The values with spin–orbit coupling rest on a further run, with no atom moved. All the others leave it out. In our tests on four compounds of Pb, formation energies lay 0.12 eV per atom below measured enthalpies on average without the coupling, and 0.03 below with it.", "The hull is built from a list of measured and predicted phases of these elements, in the same method. Most of those were relaxed by a learned potential and then loosely by DFT, which in a few left the potential's cell as it was.", "Without spin–orbit coupling, which lowers free atoms of Tl, Pb, Bi and Po, the cohesive energy is too high.", "The formation energy is relative to fcc Pb and orthorhombic S₈.", "Its two gaps alone don't show whether spin–orbit coupling has inverted the bands.", "Without spin–orbit coupling, the gap in r²SCAN+rVV10 of a compound of Pb, Bi or Po can be far wider than the real one, as it is in PbTe and Bi₂Te₃.", "With spin–orbit coupling a gap in r²SCAN+rVV10 is usually too narrow, unless the bands are inverted, so it needn't be nearer the real one than the gap without."], "caution": "Some of these results are doubtful; see the notes after them.", "structure": {"cell": {"a": 5.941}, "sites": [["Pb", "4a", 0, 0, 0], ["S", "4b", 0.5, 0.5, 0.5]], "relaxed_in": "r²SCAN+rVV10", "before_relaxation": {"source": "a calculated one from the Materials Project", "space_group": "Pnma", "cell": {"a": 8.562, "b": 4.273, "c": 6.077}, "sites": [["Pb", "4c", 0.1235, 0.25, 0.2357], ["S", "4c", 0.1516, 0.25, 0.7053]]}}, "values": {"formation_energy_eV_per_atom": -0.671, "energy_above_hull_meV_per_atom": 0, "cohesive_energy_eV_per_atom": 3.76, "band_gap_eV": 0.58, "gap_is_direct": true, "least_direct_gap_eV": 0.58, "density_g_per_cm3": 7.58, "volume_Å3_per_atom": 26.22, "magnetic_order": "none", "formation_energy_with_spin_orbit_eV_per_atom": -0.551, "band_gap_with_spin_orbit_eV": 0.1, "least_direct_gap_with_spin_orbit_eV": 0.1, "dimensions_of_bonding": 3, "is_polar": false, "nearest_neighbours_Å": {"Pb–S": 2.97}, "neighbours": {"Pb": "6 S at 2.97 Å [PbS₆ octahedron]", "S": "6 Pb at 2.97 Å"}, "lowest_mixture_of_other_formulas": [{"formula": "PbS2", "space_group": "I4/mcm", "share_of_atoms": 0.75, "formation_energy_eV_per_atom": -0.421, "structure_is_from": "the Materials Project"}, {"formula": "Pb", "share_of_atoms": 0.25}], "energy_above_that_mixture_meV_per_atom": -356}, "measured": ["Measured at 250 K: a = 5.930 Å (Noda et al., Acta Crystallographica C, 1987; COD 9013402). The relaxed volume is 0.6% larger.", "The measured enthalpy of formation is −0.508 ± 0.023 eV per atom, at 298 K, by oxide melt solution calorimetry, taken here to be of the form with space group Fm-3m (Deore and Navrotsky, American Mineralogist, 2006).", "The measured band gap is 0.289 eV, at 4.2 K, by infrared absorption spectroscopy, on a natural sample, taken here to be of the form with space group Fm-3m (Lian, thesis, 2005).", "The measured distance between the levels that may invert is 0.289 eV, at 4.2 K, by infrared absorption, on a natural sample (Lian, thesis, 2005).", "The measured electron mass is 0.105 ± 0.015 mₑ, the longitudinal mass, at 4 K (quoted by Egerton, thesis, 1968).", "The measured hole mass is 0.075 ± 0.01 mₑ, the transverse mass, at 4 K (quoted by Egerton, thesis, 1968).", "The measured bulk modulus is 58.6 GPa (quoted by Schmitt, Treatise on Geophysics, 2015).", "Another published value of the bulk modulus is 51 GPa, by x-ray diffraction under pressure, on a powder (Knorr et al., arXiv:cond-mat/0210013, 2002).", "The measured isotropic shear modulus is 31.9 GPa (quoted by Schmitt, Treatise on Geophysics, 2015).", "The measured isotropic Poisson's ratio is 0.276 (quoted by Toher et al., arXiv:1611.05714, 2016).", "The measured hardness is 0.735 GPa, a mean Vickers hardness, by microindentation, on polished sections of the mineral (Young, thesis, 1961).", "The measured longitudinal speed of sound is 3.65 km/s, from the elastic moduli and density (assessed by Schmitt, Treatise on Geophysics, 2015).", "The measured transverse speed of sound is 2.05 km/s, from the shear modulus and density (assessed by Schmitt, Treatise on Geophysics, 2015).", "The measured pressure of the first change of structure is 2.5 GPa, to an orthorhombic phase, by x-ray diffraction, on a powder (Knorr et al., arXiv:cond-mat/0210013, 2002).", "The measured melting point is 1386 K (quoted by Mousatov and Hartnoll, arXiv:1908.04792, 2019).", "The measured heat capacity is 24.75 J/(K·mol of atoms), at 298 K (quoted by the CRC Handbook of Chemistry and Physics, 2000).", "The measured standard entropy is 45.85 J/(K·mol of atoms), at 298 K (assessed by Robie and Hemingway, U.S. Geological Survey Bulletin 2131, 1995).", "The measured thermal conductivity of the lattice is 2.48 W/(m K), at 300 K, by steady-state heat flow, on a piece of natural galena (Popov et al., Condensed Matter and Interphases, 2020).", "The measured highest zone-centre phonon that isn't an LO mode is 65 cm⁻¹, at 300 K (quoted by Zhang et al., Physical Review B, 2009).", "The measured static permittivity is 175, from measured optical phonon frequencies (quoted by Egerton, thesis, 1968).", "The measured electronic permittivity is 17.2 (quoted by Zhang et al., Physical Review B, 2009).", "The measured electron mobility is 560 cm²/(V s), at 295 K, by the Hall effect, on a single crystal (quoted by Egerton, thesis, 1968).", "The measured hole mobility is 610 cm²/(V s), at 295 K, by the Hall effect, on a single crystal (quoted by Egerton, thesis, 1968).", "The measured elastic constants are C₁₁ = 124 GPa and C₄₄ = 23 GPa, at 300 K (quoted by Zhang et al., Physical Review B, 2009).", "A measured enthalpy of formation is usually for about 298 K, and from the elements in their standard states. It includes zero-point motion and the heat that the compound and its elements take up from 0 K, which a calculated formation energy leaves out.", "A measured gap includes the effects of vibrations and of spin–orbit coupling, which usually narrow it, and an optical one is lower again by the exciton's binding. Where the gap is indirect, a value that isn't said to be direct or indirect may be the lowest direct gap.", "Measured: band gap 0.42 eV (300 K).", "Measured: band gap 0.41 eV (cubic, 298 K).", "Measured: band gap 0.42 eV (NaCl type, 300 K, direct).", "Measured: cohesive energy 574.2 kJ/mol (298.15 K, atomisation enthalpy at 298 K).", "Measured: cohesive energy 570 kJ/mol (heats of formation).", "Measured: density 7.6 g/cm³ (galena).", "Measured: density 7.6 g/cm³ (rock salt, 300 K).", "Measured: formation enthalpy -0.5203 eV/atom (298 K).", "Measured: formation enthalpy -100.4 kJ/mol (298 K).", "Measured: smallest direct gap 0.41 eV (rocksalt, 300 K, direct).", "Measured: smallest direct gap 0.41 eV (rocksalt, 300 K).", "Measured: volume 25.91 Å³/atom (150 K, diffraction).", "Measured: volume 26.06 Å³/atom (250 K, diffraction)."], "notes_on_the_results": {"notes": ["DFT reaches this structure both by itself and after a learned potential has taken the relaxation's first steps. No distortion of lower symmetry was looked for, except any that an order of spins or orbitals brings, so the crystal may be unstable against one.", "With a gap as narrow as this crystal's, r²SCAN+rVV10 can put the wrong valley lowest, as it does in Ge.", "The crystal's relaxation began in space group Pnma with 8 atoms in the primitive cell, and ended within 0.03 Å of the higher symmetry of space group Fm-3m.", "Through its 6 S, Pb shares edges with 12 Pb, and corners with 6 Pb (Pb–S–Pb 180°).", "No other structure of this formula was found to lie lower.", "The relaxed crystal is itself among the listed phases, and the Materials Project or the COD lists a sample in its space group.", "No moments survive from a start with parallel spins.", "The band gap is direct, at L."]}, "run_times": {"relaxation_and_ground_state": ["The learned potential PET-MAD, first guess at the structure, which DFT may not use (8 atoms): 11 s on 4 vCPUs (Intel Xeon).", "r²SCAN+rVV10 single point, 4 runs: from 5 s (2 atoms, 6×6×6 k-mesh) to 10 s (8 atoms, 54 k-points, spin-polarised) on 4 vCPUs (AMD EPYC), summing to 31 s.", "r²SCAN+rVV10 relaxation, 5 runs: from 6 s (2 atoms, 7×7×7 k-mesh, 4 steps) to 14 s (8 atoms, 48 k-points, 6 steps) on 4 vCPUs (AMD EPYC), summing to 45 s.", "r²SCAN+rVV10 relaxation (8 atoms, 200 k-points, 5 steps): 8 s on 16 vCPUs (AMD EPYC).", "r²SCAN+rVV10 single point with band energies, 2 runs (2 atoms, 432 k-points): 6 s (bands at 97 k-points) and 6 s (bands at 12 k-points) on 4 vCPUs (AMD EPYC).", "r²SCAN+rVV10+SOC single point with band energies, 2 runs (2 atoms, 6×6×6 k-mesh): 5 s (with a search for the band edges over many further k-points) and 6 s (bands at 7 k-points) on 4 vCPUs (AMD EPYC).", "Together these used 9.5 vCPU-minutes."]}}